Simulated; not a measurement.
{"material": "amorphous SiO₂/largely crystalline HfO₂ with an oxide layer of 50% Al and 50% B", "family": "dipole layers between amorphous silica and largely crystalline hafnia", "design": {"dopant": "Al", "codopant": "B", "share": 50}, "added_cations_1e14_per_cm2": {"Al": 3.63, "B": 3.63}, "method": "Learned potentials made this structure. NEP89 quenched the two films, and PET-MAD relaxed them, and then, with every mass set to 25 u, melted the middle of the stack at 5000 K, held it at 3200 K for 4.5 ps, cooled it to 1400 K in 9 ps and then to 100 K, and relaxed it. r²SCAN at 500 eV (PAW, Γ point, dipole correction) then relaxed it for up to 12 steps, towards 0.12 eV/Å. Atoms tagged 0 stayed where the potentials put them, and those tagged 2 moved as one body. The undoped stacks' and crystalline oxides' values were calculated beforehand in the DFT code, with the same PAW files. A threshold shift is the vacuum step of a blank, which is the same stack with a layer of HfO₂, less this stack's.", "check_against_measurements": "This method missed its check: for six elements, differences between mean shifts were 0.32 V off, where 0.25 was allowed and predicting no change gives 0.44. That supports a large change's direction, and not its size. The other quantities are unchecked. Measured with Al alone, in other stacks: +40 mV for each 10¹⁴/cm² (Suarez-Segovia et al., IEEE Electron Device Letters), and +0.12 V for 0.56 nm of its oxide (Zheng et al., IEEE Transactions on Electron Devices, 2022). No measured shift was compared for B.", "limits": "There is no silicon channel, gate metal or fixed charge, and the layer was put at the interface by hand. The potentials have no explicit long-range electrostatics. PET-MAD's energies favour large dipoles more than r²SCAN's do, so it probably exaggerates differences between layers. The slab's free faces can set its gap. The melt's height is fixed by an assumed volume for each oxide, which the added thickness mostly repeats.", "note": "This is one small glass. Its step scatters from glass to glass by 0.6 to 1.2 V, depending on the layer, so only the mean of many is a prediction. A state's shares are as the DFT code divides it among the atoms, and another division would give other shares.", "zero_of_the_shifts": "The blank only adds HfO₂ to HfO₂, which should shift nothing, yet its vacuum step lies 0.26 ± 0.05 V from that of the stack with no layer, for an unknown cause. So the zero of these shifts is unsure by about that much, and those from the blank were mostly more negative than the measured ones.", "threshold_shift_of_all_cells_V": {"mean": 0.003, "standard_error": 0.094, "cells": 128, "mean_from_the_stack_with_no_layer": 0.268}, "r2SCAN": {"vacuum_step_hafnia_less_silica_eV": -2.759, "slab_gap_eV": 3.804, "highest_filled_state_shares": {"O": 0.95, "Si": 0.02, "Hf": 0.0, "Al": 0.01, "B": 0.01}, "lowest_empty_state_shares": {"O": 0.39, "Si": 0.0, "Hf": 0.61, "Al": 0.0, "B": 0.0}, "threshold_shift_V": 1.133, "largest_force_left_eV_per_angstrom": 0.105, "dopants": {"Al": {"effective_coordination_number": 4.08, "oxygen_bond_angstrom": 1.772, "share_of_its_oxygens_on_Si": 0.27, "share_of_its_oxygens_on_Hf": 0.53}, "B": {"effective_coordination_number": 2.65, "oxygen_bond_angstrom": 1.335, "share_of_its_oxygens_on_Si": 0.36, "share_of_its_oxygens_on_Hf": 0.36}}, "Si_O_Si_bridges": 44, "oxygens_on_one_Si": 8, "O_O_bonds": 0}, "structure_from_the_learned_potentials": {"cell_angstrom": [10.5, 10.5, 29.0], "elements": "O Si O O O O O O O O O O O Si Si Si O O Si Si O O O O Si Si O Si Si O Si O Si O O O O Si O Si Si O O O Si O O O O O Si O O O O O O O Si O Si O Si O O Si Si Si Si O O O O Hf O O O Hf O O O Hf O O Hf O O Hf Hf O O Hf O O O O Hf O O O O Hf Hf O Hf O Hf Hf O Hf O O O Hf O O Hf O O Hf O O O Hf Hf O Hf O O O O Hf Hf O O Hf O O O O O Hf O O Al Al O O B O B B O O O Al O O B O O O Al O", "tags": "10011000111011110011001000001110011011000111110101101001111000011100110012112122211122112221111112212122222121121222112122112111221221122111222111111111111111111111", "positions_angstrom": [[7.331, 8.813, 12.521], [8.002, 7.991, 6.384], [7.133, 3.147, 7.755], [7.876, 6.543, 9.796], [0.862, 5.729, 10.745], [8.863, 3.274, 5.847], [6.727, 7.056, 5.997], [1.797, 2.548, 8.834], [9.407, 7.176, 12.046], [4.291, 4.857, 13.144], [3.045, 6.875, 11.212], [3.029, 1.208, 6.92], [9.58, 9.981, 12.309], [6.255, 10.052, 12.421], [9.562, 3.264, 12.217], [2.914, 7.946, 14.996], [7.755, 9.486, 5.722], [6.931, 1.698, 5.498], [4.644, 4.437, 11.657], [2.679, 8.294, 11.862], [6.109, 5.636, 8.13], [7.339, 0.576, 7.859], [10.336, 2.964, 10.809], [2.779, 5.827, 8.736], [5.842, 5.8, 6.543], [6.678, 1.872, 8.625], [9.803, 2.257, 8.303], [6.895, 0.259, 6.3], [4.776, 9.185, 9.911], [1.074, 6.567, 13.341], [0.107, 6.08, 12.159], [10.271, 7.116, 8.515], [10.006, 3.238, 6.984], [1.202, 8.861, 11.53], [5.337, 2.966, 11.685], [5.298, 10.439, 6.302], [5.674, 5.394, 10.79], [6.805, 2.324, 11.64], [10.113, 4.796, 7.43], [2.876, 5.554, 7.136], [8.895, 7.682, 9.174], [7.176, 1.934, 10.117], [7.959, 3.346, 12.064], [5.839, 10.037, 10.825], [8.798, 8.65, 11.83], [9.869, 2.222, 13.408], [8.03, 8.326, 7.969], [3.241, 4.346, 10.814], [1.516, 6.285, 6.551], [5.218, 9.867, 13.684], [0.539, 10.335, 11.658], [4.183, 9.732, 8.468], [6.894, 1.023, 12.6], [0.881, 2.665, 6.335], [4.234, 6.1, 6.412], [8.974, 8.868, 10.229], [3.0, 8.411, 13.443], [3.571, 9.286, 10.973], [2.44, 5.664, 10.325], [3.01, 3.944, 6.943], [10.464, 6.344, 7.091], [6.355, 4.455, 5.728], [4.367, 0.51, 7.506], [9.964, 4.721, 12.713], [0.542, 0.593, 10.208], [6.262, 6.323, 9.604], [2.219, 2.569, 7.254], [7.271, 3.165, 6.142], [0.371, 2.087, 9.556], [5.439, 7.736, 9.624], [9.401, 7.14, 6.085], [5.075, 1.674, 8.408], [7.746, 10.187, 19.533], [9.45, 10.217, 23.074], [0.672, 9.884, 19.673], [10.311, 0.441, 14.904], [5.95, 8.753, 21.68], [9.306, 6.217, 19.407], [2.45, 0.976, 21.494], [2.451, 3.502, 21.682], [7.701, 1.01, 23.45], [7.698, 8.86, 18.029], [7.566, 8.79, 15.907], [6.019, 5.304, 15.214], [7.699, 7.635, 21.97], [4.199, 6.261, 23.441], [7.606, 4.943, 19.496], [4.289, 3.533, 18.122], [2.451, 10.218, 23.075], [4.202, 9.069, 23.502], [9.448, 0.971, 21.491], [5.93, 0.877, 19.325], [9.599, 2.117, 17.602], [9.846, 4.516, 18.543], [6.015, 7.558, 17.86], [7.666, 7.48, 19.8], [7.996, 3.414, 18.21], [4.201, 1.011, 23.445], [2.451, 8.751, 21.683], [4.043, 10.142, 19.286], [5.951, 6.227, 21.489], [0.688, 3.949, 17.151], [4.2, 2.386, 21.975], [9.45, 3.496, 21.685], [5.95, 4.97, 23.071], [7.697, 3.821, 23.5], [4.199, 7.637, 21.972], [2.634, 6.25, 19.376], [7.699, 9.069, 23.497], [4.418, 8.768, 17.88], [4.187, 2.173, 19.857], [0.702, 3.818, 23.5], [9.418, 7.556, 17.881], [5.951, 10.22, 23.074], [9.452, 8.748, 21.682], [0.698, 6.259, 23.45], [9.554, 0.783, 19.385], [5.997, 10.097, 17.716], [9.454, 6.22, 21.489], [2.366, 0.867, 19.277], [2.445, 6.225, 21.491], [4.201, 3.82, 23.5], [2.262, 4.628, 18.188], [0.675, 8.728, 18.013], [0.7, 7.631, 21.976], [2.551, 7.809, 18.011], [5.951, 6.13, 19.336], [1.123, 0.73, 12.882], [0.701, 9.068, 23.502], [7.7, 6.262, 23.442], [0.41, 5.349, 15.947], [2.45, 4.969, 23.073], [7.699, 2.383, 21.976], [0.716, 7.067, 19.731], [4.291, 7.471, 19.785], [0.701, 2.383, 21.974], [5.95, 3.503, 21.68], [9.509, 10.078, 17.584], [6.088, 2.434, 18.041], [0.734, 2.036, 19.798], [5.953, 0.977, 21.493], [9.45, 4.968, 23.074], [0.698, 1.008, 23.446], [7.793, 4.38, 16.499], [2.99, 2.064, 15.906], [0.098, 0.907, 16.53], [3.459, 6.495, 15.341], [3.975, 9.1, 15.687], [4.368, 10.195, 14.708], [1.394, 8.082, 15.643], [8.408, 8.103, 15.289], [0.084, 1.108, 13.766], [4.287, 4.953, 19.606], [5.753, 4.953, 17.556], [3.822, 0.882, 14.955], [0.434, 6.743, 14.939], [7.868, 2.122, 19.842], [1.226, 2.342, 16.023], [6.551, 4.91, 16.345], [1.484, 0.039, 17.418], [9.292, 7.39, 14.765], [3.8, 3.665, 15.938], [4.333, 5.058, 14.848], [3.175, 1.882, 17.668]]}, "structure_after_r2SCAN": {"cell_angstrom": [10.5, 10.5, 29.0], "elements": "O Si O O O O O O O O O O O Si Si Si O O Si Si O O O O Si Si O Si Si O Si O Si O O O O Si O Si Si O O O Si O O O O O Si O O O O O O O Si O Si O Si O O Si Si Si Si O O O O Hf O O O Hf O O O Hf O O Hf O O Hf Hf O O Hf O O O O Hf O O O O Hf Hf O Hf O Hf Hf O Hf O O O Hf O O Hf O O Hf O O O Hf Hf O Hf O O O O Hf Hf O O Hf O O O O O Hf O O Al Al O O B O B B O O O Al O O B O O O Al O", "tags": "10011000111011110011001000001110011011000111110101101001111000011100110012112122211122112221111112212122222121121222112122112111221221122111222111111111111111111111", "positions_angstrom": [[7.533, 8.865, 12.421], [8.002, 7.991, 6.384], [7.133, 3.147, 7.755], [7.926, 6.546, 9.817], [1.014, 5.768, 10.762], [8.863, 3.274, 5.847], [6.727, 7.056, 5.997], [1.797, 2.548, 8.834], [9.591, 7.178, 12.088], [4.575, 5.098, 13.117], [3.244, 6.94, 11.136], [3.029, 1.208, 6.92], [9.859, 9.93, 12.337], [6.542, 10.139, 12.179], [9.762, 3.336, 12.224], [3.55, 8.242, 14.944], [7.755, 9.486, 5.722], [6.931, 1.698, 5.498], [4.806, 4.502, 11.667], [2.921, 8.353, 11.818], [6.109, 5.636, 8.13], [7.339, 0.576, 7.859], [10.441, 2.995, 10.789], [2.779, 5.827, 8.736], [5.842, 5.8, 6.543], [6.678, 1.872, 8.625], [9.803, 2.257, 8.303], [6.895, 0.259, 6.3], [4.934, 9.226, 9.842], [1.398, 6.688, 13.249], [0.325, 6.125, 12.193], [10.271, 7.116, 8.515], [10.006, 3.238, 6.984], [1.457, 8.911, 11.425], [5.51, 3.038, 11.826], [5.298, 10.439, 6.302], [5.804, 5.391, 10.744], [6.997, 2.454, 11.631], [10.113, 4.796, 7.43], [2.876, 5.554, 7.136], [8.895, 7.682, 9.174], [7.224, 2.114, 10.082], [8.155, 3.454, 12.103], [6.109, 10.102, 10.598], [9.019, 8.651, 11.812], [10.143, 2.255, 13.365], [8.03, 8.326, 7.969], [3.376, 4.39, 10.879], [1.516, 6.285, 6.551], [5.455, 10.036, 13.39], [0.727, 10.348, 11.534], [4.183, 9.732, 8.468], [7.226, 1.071, 12.435], [0.881, 2.665, 6.335], [4.234, 6.1, 6.412], [9.113, 8.864, 10.216], [3.31, 8.514, 13.386], [3.864, 9.371, 11.024], [2.577, 5.697, 10.334], [3.01, 3.944, 6.943], [10.464, 6.344, 7.091], [6.355, 4.455, 5.728], [4.367, 0.51, 7.506], [10.249, 4.751, 12.786], [0.518, 0.563, 10.092], [6.328, 6.34, 9.568], [2.219, 2.569, 7.254], [7.271, 3.165, 6.142], [0.381, 2.088, 9.525], [5.531, 7.756, 9.575], [9.401, 7.14, 6.085], [5.075, 1.674, 8.408], [8.722, 10.761, 19.314], [10.476, 10.81, 22.801], [1.668, 10.452, 19.443], [11.089, 0.646, 14.794], [6.976, 9.346, 21.408], [10.286, 6.722, 19.131], [3.476, 1.569, 21.221], [3.476, 4.094, 21.409], [8.726, 1.603, 23.177], [8.67, 9.432, 17.809], [8.517, 9.47, 15.681], [6.78, 5.696, 14.882], [8.725, 8.228, 21.697], [5.224, 6.854, 23.169], [8.56, 5.503, 19.149], [5.208, 4.099, 17.934], [3.476, 10.811, 22.802], [5.227, 9.662, 23.229], [10.474, 1.564, 21.218], [6.923, 1.483, 19.054], [10.579, 2.599, 17.353], [10.825, 4.977, 18.354], [7.003, 8.132, 17.575], [8.667, 8.037, 19.544], [8.995, 3.957, 17.883], [5.226, 1.604, 23.172], [3.476, 9.344, 21.41], [5.019, 10.737, 19.018], [6.976, 6.82, 21.216], [1.742, 4.237, 17.096], [5.226, 2.979, 21.702], [10.476, 4.089, 21.413], [6.976, 5.563, 22.798], [8.723, 4.414, 23.228], [5.224, 8.23, 21.699], [3.638, 6.818, 19.132], [8.725, 9.662, 23.224], [5.386, 9.323, 17.652], [5.239, 2.751, 19.602], [1.727, 4.411, 23.228], [10.357, 8.042, 17.613], [6.977, 10.812, 22.801], [10.477, 9.341, 21.41], [1.723, 6.852, 23.178], [10.53, 1.323, 19.144], [6.971, 10.663, 17.492], [10.479, 6.813, 21.217], [3.28, 1.33, 19.052], [3.47, 6.818, 21.219], [5.226, 4.413, 23.227], [3.246, 5.187, 18.052], [1.624, 9.179, 17.746], [1.725, 8.224, 21.703], [3.541, 8.366, 17.794], [6.934, 6.698, 19.044], [1.417, 0.87, 12.579], [1.726, 9.66, 23.229], [8.725, 6.855, 23.169], [1.287, 5.585, 15.894], [3.475, 5.562, 22.801], [8.725, 2.976, 21.703], [1.696, 7.632, 19.451], [5.313, 8.074, 19.513], [1.726, 2.976, 21.702], [6.976, 4.096, 21.407], [10.476, 10.572, 17.419], [7.054, 3.027, 17.759], [1.722, 2.631, 19.515], [6.978, 1.57, 21.22], [10.476, 5.561, 22.801], [1.724, 1.601, 23.173], [8.606, 5.025, 16.284], [3.841, 2.518, 15.719], [1.034, 1.331, 16.283], [4.237, 6.873, 15.32], [4.565, 9.489, 15.523], [4.916, 10.522, 14.521], [2.038, 8.316, 15.648], [9.206, 8.569, 15.15], [0.548, 1.259, 13.599], [5.292, 5.539, 19.416], [6.533, 5.589, 17.252], [4.64, 1.277, 14.847], [1.044, 6.965, 14.907], [8.854, 2.714, 19.564], [2.085, 2.739, 15.706], [7.335, 5.461, 16.052], [2.444, 0.493, 17.157], [9.9, 7.597, 14.788], [4.66, 4.093, 15.811], [5.06, 5.457, 14.702], [3.893, 2.535, 17.525]]}, "run_times": ["melt and quench of 2 cells with the learned potential PET-MAD, 64 runs (164 atoms): 2,103 to 6,297 s each on 4 vCPUs (AMD EPYC, Intel Xeon).", "r²SCAN relaxation, 128 runs (164 atoms): 118 to 925 s each on 16 vCPUs (AMD EPYC, Intel Xeon).", "HSE06 single point, 4 runs (164 atoms): 369 to 558 s each on 16 vCPUs (AMD EPYC)."]}